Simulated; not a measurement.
{"formula": "HfZrB4", "space_group": "Immm", "property": "plasma frequency and Fermi velocity", "method": {"name": "r²SCAN", "program": "The DFT code and BoltzTraP2 26.3.1", "known_error": "In our tests on 28 metals, its plasma frequencies missed the measured ones by 13% in the median and were mostly too high, most of all in the magnets Fe and FeSn, at 1.7 and 2.6 times the measured."}, "notes": ["BoltzTraP2 interpolated the bands from 1408 irreducible k-points. The sums over the Fermi surface are at 300 K, without spin–orbit coupling. The plasma frequency is Drude's, unscreened. All electrons are taken to have one mean free path λ, which isn't calculated. Correlations that make electrons heavier are left out."], "structure": {"cell": {"a": 3.152, "b": 5.46, "c": 7.03}, "sites": [["Hf", "2a", 0, 0, 0], ["Zr", "2c", 0.5, 0.5, 0], ["B", "8l", 0, 0.3334, 0.2506]], "relaxed_in": "r²SCAN", "starting_structure": "a calculated one from the Alexandria database"}, "values": {"plasma_frequency_eV": 4.72, "rms_fermi_velocity_1e5_m_per_s": 9.87, "resistivity_times_mean_free_path_1e-16_ohm_m2": 22.3, "lowest_plasma_frequency_eV": 4.61, "highest_plasma_frequency_eV": 4.8, "resistivity_times_mean_free_path_along_best_axis_1e-16_ohm_m2": 21.6, "resistivity_times_mean_free_path_along_worst_axis_1e-16_ohm_m2": 23.7}, "ground_state": {"method": "r²SCAN", "program": "dft", "energy_above_hull_meV_per_atom": 1, "magnetic_order": "none"}, "notes_on_the_results": {"notes": ["The plasma frequency is 4.80 eV along b, 4.73 along a and 4.61 along c, with a root mean square of 4.72. On their own k-mesh, these sums have 0.088 states per eV and atom at the Fermi level.", "The resistivity times λ is 21.6 × 10⁻¹⁶ Ω m² along b, 21.9 along a and 23.7 along c, with a harmonic mean of 22.3."]}, "run_times": {"this_property": ["r²SCAN single point with band energies, 3 runs (6 atoms, 800 k-points): from 14 s (bands at 200 k-points) to 21 s (bands at 320 k-points) on 4 vCPUs (Intel Xeon), summing to 52 s.", "r²SCAN single point with band energies, 2 runs (6 atoms, 800 k-points): 5 s (bands at 561 k-points) and 22 s (bands at 1,408 k-points) on 16 vCPUs (Intel Xeon).", "BoltzTraP2, band interpolation and Boltzmann transport, 3 runs (6 atoms): from 6 s (2 bands, 200 irreducible k-points) to 12 s (3 bands, 1,408 irreducible k-points) on 4 vCPUs (Intel Xeon), summing to 25 s.", "Together these used 12 vCPU-minutes."]}}